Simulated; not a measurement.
{"formula": "C12H10N6", "space_group": "P-1", "property": "band gap", "method": {"name": "HSE06, without phonons or spin–orbit coupling, but for the values that name the coupling", "program": "dft", "known_error": ""}, "notes": ["HSE06's band edges were sought on its k-mesh, at points where the ground state's bands lie at or near their edges, and where its own levels pointed to a narrower gap. So a place that symmetry doesn't fix is usually taken from those bands, and is only rough.", "Coordinates of k are in the reciprocal axes of the conventional cell."], "values": {"band_gap_eV": 2.82, "gap_type": "indirect", "valence_top_at": "Γ", "conduction_bottom_at": "near k = (−0.18, 0.25, 0.49)", "least_direct_gap_eV": 2.92, "least_direct_gap_at": "zone-boundary point k = (0.5, 0, −0.5)", "band_gap_with_spin_orbit_eV": 2.82}, "structure": {"cell": {"a": 8.055, "b": 8.182, "c": 8.782, "alpha": 102.57, "beta": 112.11, "gamma": 89.22}, "sites": [["C", "2i", 0.0095, 0.1183, 0.1814], ["C", "2i", 0.0394, 0.1317, 0.7372], ["C", "2i", 0.1022, 0.0207, 0.8412], ["C", "2i", 0.1351, 0.9005, 0.3854], ["C", "2i", 0.1807, 0.1393, 0.3057], ["C", "2i", 0.2115, 0.7891, 0.5008], ["C", "2i", 0.2382, 0.4786, 0.0656], ["C", "2i", 0.3313, 0.6823, 0.7779], ["C", "2i", 0.3409, 0.6471, 0.938], ["C", "2i", 0.3483, 0.567, 0.2257], ["C", "2i", 0.4542, 0.7454, 0.0936], ["C", "2i", 0.4581, 0.7036, 0.2394], ["H", "2i", 0.0355, 0.792, 0.8972], ["H", "2i", 0.12, 0.2427, 0.7502], ["H", "2i", 0.1324, 0.4957, 0.6403], ["H", "2i", 0.1496, 0.3716, 0.049], ["H", "2i", 0.2359, 0.0417, 0.9397], ["H", "2i", 0.2728, 0.2451, 0.3267], ["H", "2i", 0.349, 0.5302, 0.3373], ["H", "2i", 0.4468, 0.931, 0.6098], ["H", "2i", 0.4541, 0.2237, 0.6377], ["H", "2i", 0.4646, 0.148, 0.9021], ["N", "2i", 0.1159, 0.6671, 0.5049], ["N", "2i", 0.2162, 0.5788, 0.627], ["N", "2i", 0.2335, 0.5164, 0.9239], ["N", "2i", 0.2443, 0.0323, 0.4056], ["N", "2i", 0.3918, 0.8202, 0.6099], ["N", "2i", 0.4226, 0.8094, 0.7769]], "relaxed_in": "r²SCAN+rVV10", "starting_structure": "a measured one from the Crystallography Open Database"}, "ground_state": {"method": "r²SCAN+rVV10", "program": "dft", "energy_above_hull_meV_per_atom": 268, "band_gap_eV": 1.95, "magnetic_order": "none"}, "notes_on_the_results": {"notes": ["Spin–orbit coupling doesn't change the gap in r²SCAN on this structure, and so is taken not to change HSE06's."]}, "run_times": {"this_property": ["HSE06 single point with band energies (56 atoms, 3×3×3 k-mesh, bands at 12 k-points): 49 s on 32 vCPUs (Intel Xeon).", "r²SCAN single point, 2 runs (56 atoms): 9 s (3×3×3 k-mesh) and 19 s (80 k-points) on 16 vCPUs (Intel Xeon).", "r²SCAN single point with band energies, 3 runs (56 atoms, 3×3×3 k-mesh): from 15 s (bands at 54 k-points) to 34 s (bands at 98 k-points) on 16 vCPUs, summing to 64 s.", "r²SCAN+SOC single point with band energies (56 atoms, 3×3×3 k-mesh, with a search for the band edges over many further k-points): 25 s on 16 vCPUs (AMD EPYC).", "Together these used 57 vCPU-minutes.", "Of these, the runs added for a study of the band edges with spin–orbit coupling (methods run: r²SCAN, r²SCAN+SOC) used 31 vCPU-minutes.", "A calculation may also rest on runs that weren't added for it."]}}